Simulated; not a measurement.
{"formula": "La2CoMnO6", "space_group": "C2/m", "property": "band gap", "method": {"name": "HSE06, without phonons or spin–orbit coupling", "program": "dft", "known_error": "In our tests on 44 magnetic insulators of 3d metals, HSE06 missed the measured gap, mostly an edge of absorption, by 0.7 eV on average, and was usually too wide."}, "notes": ["The least direct gap is taken within one spin.", "Coordinates of k are in the reciprocal axes of the conventional cell.", "The remaining notes are on the crystal's structure and ground state.", "r²SCAN+U can choose the wrong magnetic order, or give one to a crystal that really has none."], "values": {"band_gap_eV": 2.3, "gap_type": "indirect", "valence_top_at": "zone-boundary point k = (1, 0, −0.5)", "conduction_bottom_at": "zone-boundary point k = (1, 0, 0)", "least_direct_gap_eV": 3.01, "least_direct_gap_at": "zone-boundary point k = (0, 0, 0.5)", "sizes_of_the_largest_moments_within_atomic_spheres_μB": {"Mn": 2.75, "Co": 2.55}}, "structure": {"cell": {"a": 9.514, "b": 5.459, "c": 5.568, "beta": 125.38}, "sites": [["La", "4i", 0.2503, 0, 0.7454], ["Co", "2a", 0, 0, 0], ["Mn", "2d", 0, 0.5, 0.5], ["O", "4i", 0.2601, 0, 0.1859], ["O", "8j", 0.0406, 0.2567, 0.3008]], "relaxed_in": "r²SCAN+U (U = 2.3 eV on Co and 1.7 eV on Mn)", "starting_structure": "a calculated one from the Alexandria database"}, "ground_state": {"method": "r²SCAN+U", "program": "dft", "energy_above_hull_meV_per_atom": 0, "band_gap_eV": 1.44, "magnetic_order": "ferromagnetic"}, "notes_on_the_results": {"notes": ["Both edges belong to the majority spin."]}, "run_times": {"this_property": ["HSE06 single point with band energies (10 atoms, 4×4×4 k-mesh, bands at 3 k-points, spin-polarised): 39 s on 16 vCPUs (AMD EPYC)."]}}